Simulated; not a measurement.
{"formula": "GdCu4Tl", "space_group": "F-43m", "property": "orbital make-up of the electronic states", "method": {"name": "r²SCAN, with Löwdin's projections of the states", "program": "our DFT code", "known_error": "In our tests on 61 crystals, our DFT code and VASP agreed within 0.05 eV on a centre and 1 point on a share nine times in ten, but another choice of orbitals often changes a share by 10 to 60% of itself, and typically moves a centre by 0.1 eV, or by 0.3 for an early metal's d and 0.7 for a metal's p."}, "notes": ["Our DFT code projects the states on free atoms' orbitals, made orthogonal by Löwdin's method, and our own script averages over energy, so counts and shares are approximate.", "A shell's centre is the mean energy of the middle 80% of its filled states, over all its element's atoms, and its marks are the means around their 10% and 90% points. Its count includes its share of the bonds, so a formally empty shell has one too.", "r²SCAN puts Gd's filled 4f states about 3 eV too high, and its empty ones too low.", "Energies are from the Fermi level, and states are counted down to −12 eV, or −17 for Gd 5d, Tl 6s and Tl 6p. A shell may have gaps between its marks, so its centre is a mean and needn't be a level. Weight in a distant band can pull a mark far out, and the centre too.", "Densities of states are of both spins, and are converged to about 5%, except beside narrow peaks and in dips. Those at the Fermi level are averaged over about 0.1 eV, so beside a steep edge they take in its tail.", "The rest of the states lies in shells that aren't named, such as most elements' outer s, or in no orbital, as between the atoms. Most metals' empty p shells aren't projected on, so their neighbours' counts and shares take in part of that weight.", "The d shell of Gd is wide enough to take in part of the neighbours' states, so its weight in the filled states and at the Fermi level can be too high.", "These states are calculated without spin–orbit coupling, which would split Gd 4f and Tl 6p.", "The remaining notes are on the crystal's structure and ground state.", "r²SCAN can choose the wrong magnetic order in a metal."], "caution": "The crystal's structure or ground state is in some doubt; see the notes after the results.", "values": {"filled_shells": {"Gd 5d": {"electrons_per_atom": 2.4, "centre_eV": -3.23, "lower_mark_eV": -7.0, "upper_mark_eV": -0.6}, "Gd 4f": {"electrons_per_atom": 7.1, "centre_eV": -5.45, "lower_mark_eV": -5.5, "upper_mark_eV": -5.4}, "Cu 3d": {"electrons_per_atom": 9.7, "centre_eV": -3.22, "lower_mark_eV": -4.2, "upper_mark_eV": -2.2}, "Tl 6s": {"electrons_per_atom": 1.3, "centre_eV": -7.39, "lower_mark_eV": -9.0, "upper_mark_eV": -2.6}, "Tl 6p": {"electrons_per_atom": 2.8, "centre_eV": -2.84, "lower_mark_eV": -6.0, "upper_mark_eV": -0.5}}, "states_at_the_fermi_level_per_eV_per_atom": 0.01, "mean_states_per_eV_per_atom_in_ranges_from_the_fermi_level": {"−1.5 to 0 eV": 0.43, "−0.3 to 0 eV": 0.1, "0 to 0.3 eV": 0.006, "0 to 1.5 eV": 0.43}, "shares_at_the_fermi_level_percent": {"Tl 6p": 39, "Gd 5d": 29, "Cu 3d": 18, "Gd 4f": 2, "the rest": 12}, "states_at_the_fermi_level_per_eV_per_atom_of_its_element": {"Gd 5d": 0.018, "Gd 4f": 0.001, "Cu 3d": 0.003, "Tl 6s": 0.0, "Tl 6p": 0.024}}, "structure": {"cell": {"a": 7.241}, "sites": [["Gd", "4a", 0, 0, 0], ["Cu", "16e", 0.6247, 0.6247, 0.6247], ["Tl", "4c", 0.25, 0.25, 0.25]], "relaxed_in": "r²SCAN", "starting_structure": "a calculated one from the Open Quantum Materials Database"}, "ground_state": {"method": "r²SCAN", "program": "our DFT code", "energy_above_hull_meV_per_atom": 8, "magnetic_order": "antiferromagnetic"}, "notes_on_the_results": {"notes": ["Within 1.5 eV of the Fermi level the density of states, per eV and atom and averaged over about 0.1 eV, is highest (1.93) at the upper end of that range. Within 1.5 eV of the Fermi level it is lowest (0.004) at +0.10 eV.", "The remaining notes are on the crystal's structure and ground state.", "The ground state leaves out spin–orbit coupling, which would change its few states at the Fermi level."]}, "run_times": {"this_property": ["Our DFT code, r²SCAN single point with density of states (24 atoms, 6×6×6 k-mesh, 10×10×10 k-mesh for the density of states, spin-polarised): 11 min on 16 vCPUs (Intel Xeon)."]}}